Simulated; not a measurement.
{"formula": "EuC2", "space_group": "I4/mmm", "property": "magnetic ordering temperature, exchange couplings and magnons", "method": {"name": "r²SCAN+U (U = 5.4 eV on Eu) linear response, with a classical Monte Carlo", "program": "The DFT code and UppASD 6.0.2"}, "notes": ["These values belong to the calculated collinear order, which may well not be the real one, and another order would have others.", "The spins are turned slightly, with all the electrons free to relax, and the energy is mapped on E = −Σ J e·e over pairs of unit vectors, so a positive J favours parallel spins.", "The model leaves out anisotropy, which can hold a collinear order against a small gain.", "The Curie–Weiss temperature is much rougher than an ordering temperature, and can have the wrong sign where couplings compete.", "A coupling's neighbours are the number of such pairs that an atom of its first site has, on average.", "The remaining notes are on the crystal's structure and ground state.", "r²SCAN puts Eu's filled 4f levels too high, which narrows the gap of a compound of divalent Eu or closes it, and its volume can be 5% too small. It also binds trivalent Eu too weakly, by about 0.6 eV for each Eu atom beyond its usual error, in our test against measurement.", "r²SCAN can choose the wrong magnetic order in a metal."], "caution": "Some of these results are doubtful; see the notes after them.", "structure": {"cell": {"a": 3.918, "c": 6.536}, "sites": [["Eu", "2a", 0, 0, 0], ["C", "4e", 0, 0, 0.4032]], "relaxed_in": "r²SCAN", "starting_structure": "a calculated one from the Materials Project"}, "values": {"neel_temperature_K": null, "mean_field_temperature_K": null, "curie_weiss_temperature_K": 41, "model_keeps_the_order": false, "magnon_bandwidth_meV": null, "mean_spins_with_what_they_induce_μB": {"Eu": 7.0}, "chief_couplings": [{"pair": "Eu–Eu", "distance_Å": 3.92, "neighbours": 4, "spins": "parallel", "J_meV": 0.94}, {"pair": "Eu–Eu", "distance_Å": 4.28, "neighbours": 8, "spins": "half opposed", "J_meV": 0.8}, {"pair": "Eu–Eu", "distance_Å": 5.54, "neighbours": 4, "spins": "parallel", "J_meV": 0.31}, {"pair": "Eu–Eu", "distance_Å": 6.54, "neighbours": 2, "spins": "opposed", "J_meV": -0.32}, {"pair": "Eu–Eu", "distance_Å": 7.0, "neighbours": 16, "spins": "half opposed", "J_meV": -0.01}]}, "measured": ["Measured on EuC2 (phase not stated): Curie-Weiss temperature 14 K."], "ground_state": {"method": "r²SCAN", "program": "dft", "energy_above_hull_meV_per_atom": 37, "magnetic_order": "antiferromagnetic"}, "notes_on_the_results": {"notes": ["Europium's couplings are weak, so they can be sensitive to the PAW data, to the U, and to the orbitals on which that acts, which here are orthogonalised pseudo-atomic ones.", "In this calculation it is a metal.", "All of one atom's couplings add up to: Eu +5.62 meV. In such a sum each counts as positive where it favours this order. The model fades them out between 12 and 24 Å, and each sum is of the faded ones, though the chief couplings are given whole. Pairs that the crystal's symmetry relates have different couplings in this order, which no Heisenberg model on a rigid lattice would give. The couplings are therefore averaged, and then add up to: Eu +5.81 meV. In the model, parallel spins lie 2.4 meV per spin below this order, with the structure held.", "Cooled in UppASD, the model ends in another collinear order, 2.4 meV per spin below this order. That gain is 44.9% of the cooled state's energy. In that state the Eu–Eu pairs at 4.28 Å that are opposed in this order have a mean cosine of +1.00, and the Eu–Eu pairs at 6.54 Å that are opposed in this order have a mean cosine of +1.00. That is for the averaged couplings. With those that were calculated, a small turn lowers this order's energy markedly, so a canted state or another order may lie lower.", "In a classical Monte Carlo (UppASD) the cooled state orders at 31 K, against 41 K in mean field. Since that state isn't the collinear order that was calculated, neither of its temperatures is given as a value. Couplings from small turns may not hold so far from the calculated order, so they suggest only that turning some spins would lower it.", "The response is on a k-mesh of 486 points, with a smearing of 0.1 eV.", "A metal's distant couplings converge slowly. In our test on 142 metals of up to 16 atoms, by the force theorem, a k-mesh 1.5 times as fine, with the couplings faded out by 36 Å, changed the mean-field temperature by a median 1%. It changed those stiffnesses and magnon speeds that we would give as values by a median 3%, and one in ten by over 14%, and it reversed the order's stability against small turns in 9 of the metals."]}, "run_times": {"this_property": ["r²SCAN+U single point (12 atoms, 72 k-points, spin-polarised, light settings): 16 s on 4 vCPUs (AMD EPYC).", "r²SCAN+U single point with exchange couplings (12 atoms, 486 k-points, spin-polarised): 12 min on 8 vCPUs (Intel Xeon).", "UppASD, classical Heisenberg Monte Carlo temperature scan with the model's ground state (4 spins and 2,332 couplings per cell, supercells of some thousands of spins): 17 min on 2 vCPUs (AMD EPYC).", "Together these used 2.2 vCPU-hours."]}}